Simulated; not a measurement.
{"material": "amorphous SiO₂/largely crystalline HfO₂ with an oxide layer of 75% Ba and 25% Ga", "family": "dipole layers between amorphous silica and largely crystalline hafnia", "design": {"dopant": "Ba", "codopant": "Ga", "share": 25}, "added_cations_1e14_per_cm2": {"Ba": 5.44, "Ga": 1.81}, "method": "Learned potentials made this structure. NEP89 quenched the two films, and PET-MAD relaxed them, and then, with every mass set to 25 u, melted the middle of the stack at 5000 K, held it at 3200 K for 4.5 ps, cooled it to 1400 K in 9 ps and then to 100 K, and relaxed it. r²SCAN at 500 eV (PAW, Γ point, dipole correction) then relaxed it for up to 12 steps, towards 0.12 eV/Å. Atoms tagged 0 stayed where the potentials put them, and those tagged 2 moved as one body. The undoped stacks' and crystalline oxides' values were calculated beforehand in the DFT code, with the same PAW files. A threshold shift is the vacuum step of a blank, which is the same stack with a layer of HfO₂, less this stack's.", "check_against_measurements": "This method missed its check: for six elements, differences between mean shifts were 0.32 V off, where 0.25 was allowed and predicting no change gives 0.44. That supports a large change's direction, and not its size. The other quantities are unchecked. No measured shift was compared for Ba. No measured shift was compared for Ga.", "limits": "There is no silicon channel, gate metal or fixed charge, and the layer was put at the interface by hand. The potentials have no explicit long-range electrostatics. PET-MAD's energies favour large dipoles more than r²SCAN's do, so it probably exaggerates differences between layers. The slab's free faces can set its gap. The melt's height is fixed by an assumed volume for each oxide, which the added thickness mostly repeats.", "note": "This is one small glass. Its step scatters from glass to glass by 0.6 to 1.2 V, depending on the layer, so only the mean of many is a prediction. A state's shares are as the DFT code divides it among the atoms, and another division would give other shares.", "zero_of_the_shifts": "The blank only adds HfO₂ to HfO₂, which should shift nothing, yet its vacuum step lies 0.26 ± 0.05 V from that of the stack with no layer, for an unknown cause. So the zero of these shifts is unsure by about that much, and those from the blank were mostly more negative than the measured ones.", "threshold_shift_of_all_cells_V": {"mean": -0.986, "standard_error": 0.088, "cells": 128, "mean_from_the_stack_with_no_layer": -0.721}, "r2SCAN": {"vacuum_step_hafnia_less_silica_eV": -1.221, "slab_gap_eV": 3.029, "highest_filled_state_shares": {"O": 0.93, "Si": 0.07, "Hf": 0.0, "Ba": 0.0, "Ga": 0.0}, "lowest_empty_state_shares": {"O": 0.59, "Si": 0.02, "Hf": 0.07, "Ba": 0.19, "Ga": 0.13}, "threshold_shift_V": -0.162, "largest_force_left_eV_per_angstrom": 0.091, "dopants": {"Ba": {"effective_coordination_number": 5.09, "oxygen_bond_angstrom": 2.691, "share_of_its_oxygens_on_Si": 0.63, "share_of_its_oxygens_on_Hf": 0.44}, "Ga": {"effective_coordination_number": 3.87, "oxygen_bond_angstrom": 1.858, "share_of_its_oxygens_on_Si": 0.12, "share_of_its_oxygens_on_Hf": 0.75}}, "Si_O_Si_bridges": 42, "oxygens_on_one_Si": 12, "O_O_bonds": 0}, "structure_from_the_learned_potentials": {"cell_angstrom": [10.5, 10.5, 30.0], "elements": "O O O O O O O O Si O Si O O O Si O Si O O Si O Si O O Si Si Si O O O Si O O O Si O Si O O O Si O O O O O O O O Si Si Si Si O Si O O O O Si O O Si O Si O Si O O O Si Si Hf O O Hf Hf O O O O Hf O O O O O Hf O Hf O O O O Hf O O Hf O Hf O Hf O O O O O O Hf O O O O Hf Hf Hf O Hf O O Hf O O O Hf O Hf O O O Hf Hf O O Hf O Hf O O O Hf O Hf O O O O Ba Ba O Ba Ga O O O O Ba O Ga Ba Ba", "tags": "00101010110110110010100000011110010101010110100010100010111100111010101121212222121221211112112121121212221122221211212211212212212211211112121111111111111111111", "positions_angstrom": [[5.346, 7.885, 5.804], [6.791, 5.822, 6.205], [8.78, 9.892, 10.385], [0.037, 2.566, 7.02], [6.171, 7.28, 16.871], [3.437, 4.273, 8.439], [7.173, 5.46, 12.731], [1.665, 0.792, 6.052], [3.876, 8.68, 11.759], [6.484, 0.615, 10.683], [1.586, 2.216, 6.814], [4.884, 4.764, 11.587], [0.919, 10.083, 9.559], [2.336, 8.826, 7.55], [7.366, 10.218, 9.658], [1.696, 3.607, 10.143], [7.77, 0.373, 6.653], [4.191, 5.452, 6.18], [6.975, 3.021, 11.748], [1.474, 7.513, 8.027], [4.93, 1.607, 12.599], [8.383, 5.905, 6.474], [7.542, 0.557, 8.248], [5.347, 9.317, 8.0], [9.937, 8.491, 6.264], [5.214, 8.133, 9.115], [2.143, 9.734, 6.189], [0.171, 3.189, 12.21], [5.058, 8.316, 12.768], [4.147, 8.106, 10.254], [10.417, 9.873, 10.695], [5.153, 6.782, 8.2], [8.458, 3.424, 8.339], [2.323, 1.815, 12.617], [2.932, 2.97, 9.254], [3.46, 10.224, 11.58], [5.375, 6.476, 6.602], [4.268, 9.297, 18.48], [8.534, 5.994, 8.099], [2.517, 7.791, 12.114], [9.028, 3.075, 6.841], [7.37, 0.877, 13.25], [9.787, 4.756, 10.213], [8.937, 9.77, 6.354], [1.051, 5.723, 11.76], [9.098, 7.178, 5.727], [3.725, 9.862, 5.748], [1.899, 6.135, 7.247], [7.206, 5.07, 10.126], [8.52, 4.809, 9.21], [3.004, 9.291, 17.382], [2.922, 4.879, 7.008], [5.168, 9.394, 6.372], [10.449, 7.977, 7.718], [9.944, 0.699, 15.569], [0.84, 8.941, 5.485], [6.693, 8.648, 9.786], [0.046, 0.455, 11.954], [9.439, 9.714, 15.302], [0.708, 1.675, 12.736], [6.382, 10.398, 5.939], [2.355, 1.893, 8.2], [1.273, 7.272, 11.171], [3.785, 2.114, 10.323], [6.489, 1.479, 12.085], [8.192, 1.866, 6.144], [3.605, 1.317, 11.729], [2.261, 3.598, 6.216], [1.611, 7.125, 9.602], [8.988, 4.465, 5.99], [0.594, 4.304, 11.045], [6.45, 4.599, 11.532], [3.906, 2.391, 24.09], [0.439, 0.922, 16.834], [2.617, 4.144, 24.46], [5.629, 7.63, 19.046], [1.241, 4.143, 22.99], [0.119, 9.393, 22.694], [7.898, 5.886, 22.499], [7.893, 9.388, 22.499], [4.241, 5.885, 18.673], [3.903, 9.391, 24.091], [4.018, 0.528, 20.477], [5.372, 5.892, 22.692], [5.057, 7.641, 24.511], [1.488, 0.599, 20.746], [2.645, 9.391, 22.507], [5.415, 4.13, 19.287], [9.235, 7.686, 20.3], [0.183, 4.148, 19.232], [6.77, 0.662, 20.817], [7.863, 7.64, 24.452], [6.724, 9.39, 18.924], [8.088, 4.478, 16.215], [1.24, 7.644, 22.992], [9.388, 9.78, 18.604], [2.612, 0.641, 24.462], [2.818, 9.33, 20.402], [1.589, 7.647, 20.824], [3.909, 5.891, 24.088], [9.357, 0.76, 20.577], [6.492, 4.143, 22.985], [6.792, 2.472, 19.106], [10.304, 7.644, 24.515], [5.059, 4.142, 24.512], [2.615, 7.644, 24.463], [1.445, 4.21, 20.859], [1.663, 5.572, 18.625], [9.152, 9.391, 24.083], [2.649, 5.895, 22.506], [0.121, 2.394, 22.694], [5.368, 9.393, 22.695], [3.912, 4.174, 20.629], [9.153, 2.392, 24.084], [5.579, 0.661, 19.095], [0.206, 0.726, 18.916], [5.055, 0.642, 24.514], [2.866, 2.333, 20.374], [7.862, 0.644, 24.448], [10.302, 0.642, 24.512], [7.568, 2.676, 17.206], [6.796, 5.821, 18.921], [7.864, 4.145, 24.461], [6.744, 7.587, 20.794], [6.485, 0.643, 22.982], [7.895, 2.4, 22.5], [8.252, 9.424, 20.312], [0.124, 5.894, 22.699], [10.306, 4.141, 24.514], [1.495, 2.489, 18.852], [1.238, 0.643, 22.99], [9.153, 5.89, 24.086], [1.809, 9.705, 18.536], [4.071, 7.666, 20.43], [6.487, 7.643, 22.982], [4.256, 2.388, 18.836], [2.791, 5.964, 20.382], [6.196, 1.135, 17.13], [0.0, 8.282, 11.412], [2.647, 2.389, 22.508], [8.256, 5.95, 20.378], [5.369, 2.393, 22.694], [8.217, 2.41, 20.517], [9.323, 2.545, 18.575], [9.421, 5.56, 18.671], [3.33, 10.308, 16.235], [9.325, 4.116, 20.753], [6.737, 9.892, 15.467], [8.543, 3.482, 13.854], [2.611, 7.761, 16.973], [10.381, 7.717, 17.7], [6.816, 5.592, 16.951], [8.608, 1.67, 15.811], [6.726, 4.174, 20.89], [5.846, 3.988, 17.227], [0.237, 1.577, 14.298], [7.728, 7.885, 12.113], [3.046, 4.919, 15.831], [2.972, 5.946, 17.261], [2.923, 2.287, 16.408], [4.014, 5.886, 13.607]]}, "structure_after_r2SCAN": {"cell_angstrom": [10.5, 10.5, 30.0], "elements": "O O O O O O O O Si O Si O O O Si O Si O O Si O Si O O Si Si Si O O O Si O O O Si O Si O O O Si O O O O O O O O Si Si Si Si O Si O O O O Si O O Si O Si O Si O O O Si Si Hf O O Hf Hf O O O O Hf O O O O O Hf O Hf O O O O Hf O O Hf O Hf O Hf O O O O O O Hf O O O O Hf Hf Hf O Hf O O Hf O O O Hf O Hf O O O Hf Hf O O Hf O Hf O O O Hf O Hf O O O O Ba Ba O Ba Ga O O O O Ba O Ga Ba Ba", "tags": "00101010110110110010100000011110010101010110100010100010111100111010101121212222121221211112112121121212221122221211212211212212212211211112121111111111111111111", "positions_angstrom": [[5.346, 7.885, 5.804], [6.791, 5.822, 6.205], [8.767, 9.908, 10.386], [0.037, 2.566, 7.02], [6.228, 7.618, 16.643], [3.437, 4.273, 8.439], [7.104, 5.556, 12.667], [1.665, 0.792, 6.052], [3.849, 8.737, 11.721], [6.478, 0.667, 10.645], [1.586, 2.216, 6.814], [4.846, 4.77, 11.523], [0.9, 10.029, 9.506], [2.336, 8.826, 7.55], [7.355, 10.23, 9.656], [1.696, 3.631, 10.112], [7.77, 0.373, 6.653], [4.191, 5.452, 6.18], [6.958, 3.071, 11.758], [1.474, 7.513, 8.027], [4.948, 1.614, 12.598], [8.383, 5.905, 6.474], [7.542, 0.557, 8.248], [5.347, 9.317, 8.0], [9.937, 8.491, 6.264], [5.214, 8.133, 9.115], [2.143, 9.734, 6.189], [0.186, 3.222, 12.138], [5.04, 8.404, 12.726], [4.12, 8.136, 10.229], [10.409, 9.872, 10.656], [5.153, 6.782, 8.2], [8.458, 3.424, 8.339], [2.336, 1.869, 12.594], [2.932, 2.97, 9.254], [3.426, 10.271, 11.54], [5.375, 6.476, 6.602], [4.27, 9.639, 18.24], [8.534, 5.994, 8.099], [2.506, 7.834, 12.095], [9.028, 3.075, 6.841], [7.414, 0.873, 13.174], [9.792, 4.79, 10.194], [8.937, 9.77, 6.354], [1.037, 5.756, 11.75], [9.098, 7.178, 5.727], [3.725, 9.862, 5.748], [1.899, 6.135, 7.247], [7.194, 5.054, 10.093], [8.52, 4.809, 9.21], [2.988, 9.621, 17.17], [2.922, 4.879, 7.008], [5.168, 9.394, 6.372], [10.449, 7.977, 7.718], [9.91, 0.903, 15.491], [0.84, 8.941, 5.485], [6.675, 8.664, 9.81], [0.092, 0.48, 11.879], [9.423, 9.899, 15.317], [0.719, 1.716, 12.656], [6.382, 10.398, 5.939], [2.355, 1.893, 8.2], [1.264, 7.3, 11.161], [3.807, 2.143, 10.318], [6.503, 1.514, 12.055], [8.192, 1.866, 6.144], [3.621, 1.353, 11.723], [2.261, 3.598, 6.216], [1.605, 7.122, 9.6], [8.988, 4.465, 5.99], [0.609, 4.349, 11.005], [6.413, 4.639, 11.488], [3.887, 2.774, 23.884], [0.431, 1.225, 16.705], [2.598, 4.528, 24.254], [5.623, 7.994, 18.832], [1.222, 4.526, 22.784], [0.099, 9.777, 22.487], [7.879, 6.27, 22.293], [7.874, 9.771, 22.293], [4.224, 6.253, 18.453], [3.884, 9.774, 23.884], [4.001, 0.888, 20.26], [5.352, 6.275, 22.486], [5.038, 8.024, 24.305], [1.475, 0.977, 20.549], [2.626, 9.775, 22.301], [5.393, 4.496, 19.074], [9.206, 8.058, 20.128], [0.155, 4.524, 19.032], [6.75, 1.034, 20.606], [7.844, 8.023, 24.245], [6.714, 9.754, 18.699], [8.109, 4.779, 16.017], [1.221, 8.027, 22.786], [9.384, 10.146, 18.447], [2.593, 1.025, 24.255], [2.809, 9.692, 20.204], [1.577, 8.025, 20.618], [3.889, 6.274, 23.882], [9.337, 1.139, 20.412], [6.473, 4.526, 22.779], [6.77, 2.839, 18.9], [10.284, 8.027, 24.309], [5.04, 4.525, 24.306], [2.596, 8.028, 24.257], [1.424, 4.592, 20.655], [1.636, 5.937, 18.436], [9.132, 9.774, 23.876], [2.629, 6.278, 22.3], [0.102, 2.777, 22.488], [5.348, 9.777, 22.489], [3.897, 4.556, 20.416], [9.134, 2.776, 23.877], [5.558, 1.027, 18.895], [0.193, 1.091, 18.77], [5.035, 1.026, 24.308], [2.848, 2.715, 20.172], [7.842, 1.027, 24.242], [10.282, 1.026, 24.306], [7.549, 2.998, 17.015], [6.78, 6.186, 18.71], [7.845, 4.528, 24.254], [6.712, 7.958, 20.579], [6.465, 1.026, 22.776], [7.876, 2.784, 22.293], [8.231, 9.798, 20.116], [0.105, 6.278, 22.493], [10.287, 4.524, 24.308], [1.473, 2.866, 18.659], [1.219, 1.026, 22.784], [9.134, 6.274, 23.879], [1.82, 10.062, 18.339], [4.059, 8.036, 20.21], [6.468, 8.026, 22.776], [4.234, 2.758, 18.637], [2.77, 6.341, 20.181], [6.147, 1.5, 16.935], [-0.012, 8.303, 11.407], [2.627, 2.772, 22.302], [8.237, 6.323, 20.177], [5.35, 2.777, 22.488], [8.198, 2.788, 20.316], [9.303, 2.904, 18.388], [9.388, 5.935, 18.464], [3.311, 10.607, 15.996], [9.312, 4.496, 20.556], [6.645, 10.117, 15.413], [8.618, 3.665, 13.731], [2.584, 8.091, 16.774], [10.355, 8.103, 17.464], [6.857, 5.924, 16.761], [8.6, 1.911, 15.686], [6.706, 4.55, 20.675], [5.843, 4.351, 17.009], [0.2, 1.67, 14.19], [7.684, 8.041, 12.207], [2.949, 5.189, 15.693], [2.928, 6.284, 17.074], [2.856, 2.575, 16.242], [4.113, 5.992, 13.545]]}, "run_times": ["melt and quench of 2 cells with the learned potential PET-MAD, 64 runs (161 atoms): 2,061 to 5,702 s each on 4 vCPUs (AMD EPYC, Intel Xeon).", "r²SCAN relaxation, 128 runs (161 atoms): 118 to 1,322 s each on 16 vCPUs (AMD EPYC, Intel Xeon).", "HSE06 single point, 4 runs (161 atoms): 533 to 965 s each on 16 vCPUs (AMD EPYC, Intel Xeon)."]}